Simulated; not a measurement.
{"material": "amorphous SiO₂/largely crystalline HfO₂ with an oxide layer of 75% Te and 25% Sr", "family": "dipole layers between amorphous silica and largely crystalline hafnia", "design": {"dopant": "Sr", "codopant": "Te", "share": 75}, "added_cations_1e14_per_cm2": {"Sr": 1.81, "Te": 5.44}, "method": "Learned potentials made this structure. NEP89 quenched the two films, and PET-MAD relaxed them, and then, with every mass set to 25 u, melted the middle of the stack at 5000 K, held it at 3200 K for 4.5 ps, cooled it to 1400 K in 9 ps and then to 100 K, and relaxed it. r²SCAN at 500 eV (PAW, Γ point, dipole correction) then relaxed it for up to 12 steps, towards 0.12 eV/Å. Atoms tagged 0 stayed where the potentials put them, and those tagged 2 moved as one body. The undoped stacks' and crystalline oxides' values were calculated beforehand in the DFT code, with the same PAW files. A threshold shift is the vacuum step of a blank, which is the same stack with a layer of HfO₂, less this stack's.", "check_against_measurements": "This method missed its check: for six elements, differences between mean shifts were 0.32 V off, where 0.25 was allowed and predicting no change gives 0.44. That supports a large change's direction, and not its size. The other quantities are unchecked. Measured with Sr alone, in other stacks: the most negative of five caps of unknown dose (Kirsch et al., Applied Physics Letters, 2008), whose shifts were 0.25 to 0.6 V in size (Sivasubramani et al., VLSI Symposium 2007). No measured shift was compared for Te.", "limits": "There is no silicon channel, gate metal or fixed charge, and the layer was put at the interface by hand. The potentials have no explicit long-range electrostatics. PET-MAD's energies favour large dipoles more than r²SCAN's do, so it probably exaggerates differences between layers. The slab's free faces can set its gap. The melt's height is fixed by an assumed volume for each oxide, which the added thickness mostly repeats.", "note": "This is one small glass. Its step scatters from glass to glass by 0.6 to 1.2 V, depending on the layer, so only the mean of many is a prediction. A state's shares are as the DFT code divides it among the atoms, and another division would give other shares.", "zero_of_the_shifts": "The blank only adds HfO₂ to HfO₂, which should shift nothing, yet its vacuum step lies 0.26 ± 0.05 V from that of the stack with no layer, for an unknown cause. So the zero of these shifts is unsure by about that much, and those from the blank were mostly more negative than the measured ones.", "threshold_shift_of_all_cells_V": {"mean": -0.873, "standard_error": 0.079, "cells": 127, "mean_from_the_stack_with_no_layer": -0.61}, "r2SCAN": {"vacuum_step_hafnia_less_silica_eV": 0.378, "slab_gap_eV": 3.104, "highest_filled_state_shares": {"O": 0.95, "Si": 0.0, "Hf": 0.05, "Te": 0.0, "Sr": 0.0}, "lowest_empty_state_shares": {"O": 0.43, "Si": 0.06, "Hf": 0.02, "Te": 0.43, "Sr": 0.06}, "threshold_shift_V": -1.773, "largest_force_left_eV_per_angstrom": 0.091, "dopants": {"Sr": {"effective_coordination_number": 5.48, "oxygen_bond_angstrom": 2.502, "share_of_its_oxygens_on_Si": 0.31, "share_of_its_oxygens_on_Hf": 0.62}, "Te": {"effective_coordination_number": 3.26, "oxygen_bond_angstrom": 1.927, "share_of_its_oxygens_on_Si": 0.25, "share_of_its_oxygens_on_Hf": 0.7}}, "Si_O_Si_bridges": 44, "oxygens_on_one_Si": 8, "O_O_bonds": 0}, "structure_from_the_learned_potentials": {"cell_angstrom": [10.5, 10.5, 30.0], "elements": "O O Si O Si O O O O O Si Si O O O O O O O Si O O Si O O O O O Si O O O O Si O Si O Si O O Si O O O Si O O O Si O Si Si Si Si Si O O O O O O O O O Si Si Si Si O Si O Si O O O Hf O O O O O O O Hf Hf O O O O O Hf Hf O O O O O O Hf Hf O O Hf O Hf O O Hf Hf O Hf Hf O O Hf O Hf O O Hf O O O O O O Hf O Hf O O Hf O O O Hf O Hf Hf O O Hf Hf O O O Te O Te O O O Te O O O O Te Sr O Sr O Te O Te O", "tags": "1110110010000111110001001100101010111010100110110100000000110000011111112122121211122221112122111121111112211221122212222121222211221112112221121111111111111111111111", "positions_angstrom": [[2.413, 1.319, 13.204], [10.252, 4.593, 9.586], [1.216, 0.643, 9.301], [2.556, 7.418, 8.767], [2.965, 1.567, 11.688], [5.528, 5.984, 16.768], [2.048, 0.667, 7.94], [3.734, 3.728, 6.006], [1.258, 9.616, 9.881], [0.396, 8.59, 7.722], [4.088, 7.032, 8.416], [5.14, 9.681, 6.887], [4.251, 5.845, 7.329], [3.182, 3.209, 11.65], [5.837, 0.625, 14.947], [7.806, 3.867, 12.47], [0.36, 7.171, 10.06], [1.024, 5.123, 11.778], [7.866, 5.01, 7.617], [4.957, 4.532, 6.691], [5.914, 10.472, 8.089], [8.259, 10.427, 9.363], [1.022, 4.642, 8.58], [4.654, 8.32, 7.626], [8.683, 2.068, 10.814], [6.149, 9.233, 10.263], [7.579, 8.41, 7.918], [7.849, 2.363, 8.356], [4.917, 7.24, 15.919], [9.134, 9.117, 5.845], [4.172, 0.443, 11.428], [1.551, 3.405, 7.668], [7.135, 4.377, 9.973], [1.189, 8.236, 9.07], [6.096, 9.679, 12.812], [10.388, 5.77, 10.728], [4.387, 8.164, 11.721], [7.139, 3.821, 8.436], [3.616, 5.699, 11.77], [9.204, 5.132, 5.474], [2.534, 4.647, 11.203], [6.347, 9.361, 5.812], [3.873, 10.435, 6.214], [2.313, 4.822, 9.594], [5.162, 9.593, 11.519], [7.524, 7.031, 5.731], [6.283, 6.065, 11.84], [1.873, 1.459, 10.513], [2.306, 0.413, 6.356], [8.1, 9.759, 14.522], [7.704, 5.474, 6.069], [7.001, 9.549, 8.912], [0.225, 5.644, 5.862], [2.143, 3.384, 6.126], [7.676, 8.526, 6.292], [5.615, 3.677, 7.907], [6.231, 4.824, 5.662], [2.024, 1.841, 5.623], [4.95, 6.605, 9.691], [10.31, 1.329, 8.925], [0.423, 7.21, 5.406], [0.58, 5.734, 7.456], [1.295, 9.807, 5.69], [1.266, 4.502, 5.297], [0.193, 8.676, 6.13], [4.836, 6.655, 11.304], [7.489, 5.043, 11.388], [8.763, 1.451, 9.354], [8.927, 5.893, 11.434], [8.517, 2.349, 12.385], [7.427, 1.353, 12.987], [6.898, 0.114, 13.855], [9.198, 6.902, 22.868], [2.293, 3.225, 18.196], [7.449, 9.655, 24.642], [5.702, 8.366, 24.262], [7.182, 2.952, 15.874], [2.203, 4.383, 22.678], [8.144, 7.559, 20.115], [3.953, 1.972, 24.701], [7.868, 0.276, 21.006], [5.287, 5.851, 19.274], [7.631, 5.69, 14.956], [9.205, 3.124, 24.266], [0.45, 0.539, 23.168], [5.707, 4.374, 22.682], [0.454, 1.973, 24.695], [9.338, 10.2, 19.053], [0.599, 8.565, 20.822], [2.623, 8.513, 19.255], [9.2, 8.367, 24.26], [9.233, 5.73, 19.969], [3.946, 9.657, 24.636], [7.45, 7.215, 24.689], [3.925, 6.864, 21.203], [9.899, 2.367, 13.165], [3.795, 0.32, 20.902], [7.222, 5.584, 21.069], [7.45, 5.784, 23.162], [9.124, 9.164, 20.665], [5.685, 8.944, 19.669], [0.445, 5.854, 21.105], [5.823, 7.19, 20.569], [6.881, 0.744, 17.608], [4.015, 4.733, 17.923], [3.948, 7.217, 24.688], [3.951, 4.412, 24.634], [1.888, 10.159, 20.35], [2.018, 7.042, 20.511], [0.446, 9.658, 24.633], [3.949, 5.786, 23.162], [2.65, 9.609, 17.375], [10.406, 3.618, 19.539], [7.455, 1.97, 24.703], [3.951, 0.539, 23.174], [0.452, 4.413, 24.63], [0.299, 6.85, 16.661], [5.704, 9.625, 22.684], [2.201, 6.905, 22.864], [5.705, 3.121, 24.269], [2.204, 1.653, 22.88], [7.886, 4.909, 18.684], [5.7, 6.899, 22.872], [4.272, 0.259, 18.15], [2.198, 9.629, 22.678], [9.203, 4.378, 22.679], [2.204, 3.124, 24.264], [5.704, 1.65, 22.887], [7.299, 4.735, 16.769], [0.962, 8.676, 16.75], [9.201, 1.653, 22.882], [7.452, 0.536, 23.175], [1.625, 0.387, 18.601], [10.411, 6.532, 18.613], [4.218, 3.464, 19.964], [2.2, 8.369, 24.258], [4.033, 8.265, 16.735], [6.288, 4.063, 20.004], [0.45, 5.788, 23.156], [7.455, 4.411, 24.637], [9.195, 9.628, 22.682], [9.221, 1.601, 19.835], [0.259, 3.38, 17.506], [0.451, 7.217, 24.684], [3.987, 6.595, 14.699], [0.985, 2.835, 15.483], [2.249, 3.495, 20.123], [0.296, 0.792, 21.027], [7.872, 7.574, 14.515], [3.913, 4.022, 16.012], [2.237, 5.7, 16.835], [2.494, 5.311, 19.502], [2.702, 5.176, 14.988], [0.871, 6.218, 14.796], [7.621, 2.708, 20.235], [9.6, 4.749, 16.615], [2.476, 0.448, 15.765], [5.386, 0.303, 19.651], [9.041, 10.184, 16.794], [6.179, 8.054, 15.244], [9.778, 4.541, 14.122], [9.58, 1.906, 17.771], [5.758, 1.774, 16.511], [5.792, 3.651, 17.968], [1.156, 1.133, 14.642], [8.957, 7.704, 16.071]]}, "structure_after_r2SCAN": {"cell_angstrom": [10.5, 10.5, 30.0], "elements": "O O Si O Si O O O O O Si Si O O O O O O O Si O O Si O O O O O Si O O O O Si O Si O Si O O Si O O O Si O O O Si O Si Si Si Si Si O O O O O O O O O Si Si Si Si O Si O Si O O O Hf O O O O O O O Hf Hf O O O O O Hf Hf O O O O O O Hf Hf O O Hf O Hf O O Hf Hf O Hf Hf O O Hf O Hf O O Hf O O O O O O Hf O Hf O O Hf O O O Hf O Hf Hf O O Hf Hf O O O Te O Te O O O Te O O O O Te Sr O Sr O Te O Te O", "tags": "1110110010000111110001001100101010111010100110110100000000110000011111112122121211122221112122111121111112211221122212222121222211221112112221121111111111111111111111", "positions_angstrom": [[2.446, 1.41, 13.209], [10.255, 4.587, 9.582], [1.227, 0.653, 9.314], [2.556, 7.418, 8.767], [2.989, 1.618, 11.692], [5.606, 6.237, 16.779], [2.048, 0.667, 7.94], [3.734, 3.728, 6.006], [1.259, 9.62, 9.875], [0.396, 8.59, 7.722], [4.088, 7.032, 8.416], [5.14, 9.681, 6.887], [4.251, 5.845, 7.329], [3.201, 3.258, 11.601], [5.932, 0.787, 15.032], [7.852, 3.955, 12.462], [0.358, 7.179, 10.039], [1.024, 5.158, 11.763], [7.866, 5.01, 7.617], [4.957, 4.532, 6.691], [5.914, 10.472, 8.089], [8.262, 10.441, 9.336], [1.022, 4.642, 8.58], [4.654, 8.32, 7.626], [8.698, 2.09, 10.827], [6.178, 9.275, 10.288], [7.579, 8.41, 7.918], [7.849, 2.363, 8.356], [5.01, 7.501, 15.933], [9.134, 9.117, 5.845], [4.198, 0.496, 11.42], [1.551, 3.405, 7.668], [7.122, 4.389, 9.967], [1.189, 8.236, 9.07], [6.11, 9.805, 12.856], [10.385, 5.783, 10.71], [4.44, 8.219, 11.756], [7.139, 3.821, 8.436], [3.606, 5.77, 11.743], [9.204, 5.132, 5.474], [2.539, 4.695, 11.195], [6.347, 9.361, 5.812], [3.873, 10.435, 6.214], [2.313, 4.852, 9.58], [5.199, 9.658, 11.556], [7.524, 7.031, 5.731], [6.288, 6.103, 11.826], [1.898, 1.464, 10.516], [2.306, 0.413, 6.356], [8.18, 9.933, 14.504], [7.704, 5.474, 6.069], [7.001, 9.549, 8.912], [0.225, 5.644, 5.862], [2.143, 3.384, 6.126], [7.676, 8.526, 6.292], [5.615, 3.677, 7.907], [6.231, 4.824, 5.662], [2.024, 1.841, 5.623], [4.96, 6.657, 9.695], [10.319, 1.337, 8.938], [0.423, 7.21, 5.406], [0.58, 5.734, 7.456], [1.295, 9.807, 5.69], [1.266, 4.502, 5.297], [0.193, 8.676, 6.13], [4.85, 6.71, 11.313], [7.494, 5.092, 11.368], [8.77, 1.464, 9.372], [8.912, 5.963, 11.357], [8.544, 2.431, 12.398], [7.398, 1.488, 12.981], [6.927, 0.255, 13.892], [9.256, 7.233, 22.945], [2.358, 3.535, 18.27], [7.506, 9.986, 24.718], [5.758, 8.697, 24.339], [7.237, 3.187, 15.902], [2.26, 4.714, 22.755], [8.196, 7.847, 20.194], [4.01, 2.303, 24.777], [7.937, 0.585, 21.06], [5.356, 6.167, 19.303], [7.737, 5.906, 14.99], [9.262, 3.455, 24.343], [0.507, 0.87, 23.244], [5.764, 4.705, 22.758], [0.511, 2.304, 24.772], [9.4, 10.439, 19.131], [0.665, 8.878, 20.886], [2.699, 8.811, 19.34], [9.256, 8.698, 24.337], [9.284, 5.995, 20.027], [4.003, 9.988, 24.713], [7.507, 7.546, 24.765], [3.996, 7.132, 21.267], [9.912, 2.455, 13.188], [3.846, 0.658, 20.967], [7.278, 5.87, 21.132], [7.508, 6.114, 23.239], [9.185, 9.434, 20.759], [5.723, 9.26, 19.802], [0.497, 6.174, 21.16], [5.894, 7.474, 20.634], [6.954, 1.036, 17.666], [4.083, 5.045, 17.973], [4.005, 7.548, 24.765], [4.008, 4.743, 24.71], [1.934, 10.474, 20.414], [2.089, 7.35, 20.615], [0.503, 9.989, 24.709], [4.006, 6.117, 23.239], [2.762, 9.859, 17.47], [10.441, 3.894, 19.573], [7.512, 2.301, 24.78], [4.008, 0.87, 23.251], [0.509, 4.744, 24.706], [0.402, 7.114, 16.717], [5.762, 9.956, 22.76], [2.258, 7.236, 22.941], [5.762, 3.452, 24.345], [2.26, 1.984, 22.956], [7.921, 5.216, 18.727], [5.757, 7.23, 22.948], [4.361, 0.546, 18.237], [2.255, 9.96, 22.755], [9.26, 4.709, 22.755], [2.261, 3.455, 24.341], [5.761, 1.98, 22.963], [7.375, 4.967, 16.817], [1.077, 8.932, 16.8], [9.258, 1.984, 22.959], [7.509, 0.867, 23.252], [1.72, 0.671, 18.647], [10.416, 6.798, 18.63], [4.272, 3.784, 20.022], [2.257, 8.7, 24.334], [4.164, 8.542, 16.776], [6.35, 4.366, 20.049], [0.507, 6.119, 23.233], [7.512, 4.742, 24.713], [9.252, 9.959, 22.758], [9.256, 1.856, 19.902], [0.32, 3.58, 17.574], [0.508, 7.548, 24.761], [4.039, 6.88, 14.733], [1.04, 2.982, 15.512], [2.323, 3.834, 20.185], [0.357, 1.113, 21.084], [7.99, 7.772, 14.531], [3.952, 4.302, 16.063], [2.343, 6.03, 16.864], [2.55, 5.639, 19.559], [2.778, 5.446, 15.027], [0.895, 6.38, 14.847], [7.681, 3.021, 20.27], [9.65, 4.918, 16.67], [2.621, 0.678, 15.821], [5.433, 0.606, 19.759], [9.03, 10.399, 16.877], [6.298, 8.255, 15.242], [9.831, 4.624, 14.213], [9.649, 2.116, 17.826], [5.831, 2.009, 16.549], [5.841, 3.927, 18.005], [1.266, 1.274, 14.725], [9.059, 7.935, 16.08]]}, "run_times": ["melt and quench of 2 cells with the learned potential PET-MAD, 64 runs (166 atoms): 2,461 to 4,590 s each on 4 vCPUs (AMD EPYC, Intel Xeon).", "r²SCAN relaxation, 128 runs (166 atoms): 135 to 1,340 s each on 16 vCPUs (AMD EPYC, Intel Xeon).", "HSE06 single point, 3 runs (166 atoms): 553 to 999 s each on 16 vCPUs (AMD EPYC, Intel Xeon)."]}